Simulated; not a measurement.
{"formula": "Ca2Pt4SnGe3", "space_group": "P-4m2", "property": "electric field gradients and quadrupole couplings", "method": {"name": "r²SCAN", "program": "dft", "known_error": "These runs use's own PAW data, which differ from the ground state's."}, "notes": ["The gradients are for atoms at rest. Vzz is the tensor's principal value of largest size. A coupling is the size of eQVzz/h, for the isotope's tabulated quadrupole moment Q (Stone, IAEA, INDC(NDS)-0833, 2021). A site's number counts its element's sites in the structure's order.", "Spin–orbit coupling is left out, which can move the gradients at and beside Pt and Sn. In our tests it moved some heavy elements' by next to nothing, and Bi's in Bi₂Se₃ by over half."], "caution": "Some of these results are doubtful; see the notes after them.", "structure": {"cell": {"a": 4.308, "c": 10.531}, "sites": [["Ca", "2g", 0, 0.5, 0.2413], ["Pt", "1a", 0, 0, 0], ["Pt", "1b", 0.5, 0.5, 0], ["Pt", "2g", 0, 0.5, 0.6432], ["Sn", "1c", 0.5, 0.5, 0.5], ["Ge", "1d", 0, 0, 0.5], ["Ge", "2g", 0, 0.5, 0.8743]], "relaxed_in": "r²SCAN", "starting_structure": "a calculated one from the Alexandria database"}, "values": {"sites": {"Ca": {"Vzz_1e21_V_per_m2": 0.95, "asymmetry": 0.21, "isotope": "43Ca", "quadrupole_coupling_size_MHz": 0.939, "highest_NQR_line_MHz": 0.2}, "Pt1": {"Vzz_1e21_V_per_m2": 8.2, "asymmetry": 0.0, "Vzz_axis": "along c"}, "Pt2": {"Vzz_1e21_V_per_m2": 7.89, "asymmetry": 0.0, "Vzz_axis": "along c"}, "Pt3": {"Vzz_1e21_V_per_m2": -8.72, "asymmetry": 0.1, "Vzz_axis": "along c (towards a neighbouring Ge)"}, "Sn": {"Vzz_1e21_V_per_m2": -14.0, "asymmetry": 0.0}, "Ge1": {"Vzz_1e21_V_per_m2": -6.12, "asymmetry": 0.0, "isotope": "73Ge", "quadrupole_coupling_size_MHz": 29.0, "highest_NQR_line_MHz": 4.83}, "Ge2": {"Vzz_1e21_V_per_m2": -3.84, "asymmetry": 0.07, "isotope": "73Ge", "quadrupole_coupling_size_MHz": 18.2, "highest_NQR_line_MHz": 3.04}}}, "ground_state": {"method": "r²SCAN", "program": "dft", "energy_above_hull_meV_per_atom": 35, "magnetic_order": "none"}, "notes_on_the_results": {"notes": ["By Löwdin's projections in the DFT code, Pt1's d orbitals hold 9.03 electrons, and dxy + dx²−y² − (dxz + dyz)/2 − dz² is −0.06, with z along the axis of Vzz; Pt2's d orbitals hold 9.03 electrons, and dxy + dx²−y² − (dxz + dyz)/2 − dz² is −0.06, with z along the axis of Vzz; Pt3's d orbitals hold 9.06 electrons, and dxy + dx²−y² − (dxz + dyz)/2 − dz² is 0.00, with z along the axis of Vzz. These counts move charge from anions to cations, so they compare only between sites with like neighbours, and to about 0.03 electron. A positive imbalance makes Vzz more positive, but uneven p orbitals, which aren't counted, often outweigh it.", "The gradient at Pt1, Pt2 and Pt3 is what is left of large parts that cancel.", "At Ca, Sn, Ge1 and Ge2, a coarser mesh of k-points may change the gradient by up to a quarter, or by 0.04 × 10²¹ V/m² where it is small.", "We haven't compared a gradient at Pt1, Pt2 and Pt3 with measurement, so the known error doesn't cover it."]}, "run_times": {"this_property": ["r²SCAN single point with electric field gradients (10 atoms, 1,960 k-points): 66 s on 4 vCPUs (Intel Xeon).", "r²SCAN single point with electric field gradients on a coarser k-mesh as a check (10 atoms, 968 k-points): 1.9 min on 4 vCPUs (Intel Xeon).", "r²SCAN single point (10 atoms, 432 k-points): 42 s on 4 vCPUs (AMD EPYC).", "Together these used 15 vCPU-minutes."]}}